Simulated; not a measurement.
{"formula": "YCrTaO6", "space_group": "P-31c", "property": "relaxed structure and formation energy", "method": {"name": "r²SCAN+U (U = 1 eV on Cr)", "program": "dft", "known_error": "On oxides and halides with a U in our tests, it missed measured formation enthalpies by 0.03 eV per atom and volumes by 1% on average. Its competing phases and elements may have used any of our builds. Put on one zero, their energies agreed within 0.13 meV per atom in nine of ten, but about one magnetic run in fifty ended in another state."}, "notes": ["A learned potential took the relaxation's first steps, and DFT finished it. No distortion of lower symmetry was looked for, except any that an order of spins or orbitals brings, so the crystal may be unstable against one.", "The values with spin–orbit coupling rest on a further run, with no atom moved and the spins started along c. All the others leave it out.", "The hull is built from a list of measured and predicted phases of these elements, in the same method. Most of those were relaxed by a learned potential and then loosely by DFT, which in a few left the potential's cell as it was.", "The energies of the metals with a U, and of O₂, F₂ and Cl₂, each have a shift that is fitted to measured formation enthalpies.", "Our list of phases has no other structure of this formula, so none was compared.", "r²SCAN+U can choose the wrong magnetic order, or give one to a crystal that really has none."], "caution": "Some of these results are doubtful; see the notes after them.", "structure": {"cell": {"a": 5.099, "c": 9.709}, "sites": [["Y", "2b", 0, 0, 0], ["Cr", "2c", "1/3", "2/3", 0.25], ["Ta", "2d", "2/3", "1/3", 0.25], ["O", "12i", 0.0097, 0.366, 0.1404]], "relaxed_in": "r²SCAN+U (U = 1 eV on Cr)", "before_relaxation": {"source": "a calculated one from the Open Quantum Materials Database", "space_group": "P-31c", "cell": {"a": 5.124, "c": 9.641}, "sites": [["Y", "2b", 0, 0, 0], ["Cr", "2c", "1/3", "2/3", 0.25], ["Ta", "2d", "2/3", "1/3", 0.25], ["O", "12i", 0.0087, 0.3657, 0.1385]]}}, "values": {"formation_energy_eV_per_atom": -3.05, "energy_above_hull_meV_per_atom": 84, "band_gap_eV": 0.54, "gap_is_direct": false, "least_direct_gap_eV": 0.63, "density_g_per_cm3": 6.35, "volume_Å3_per_atom": 12.15, "magnetic_order": "ferromagnetic", "kind_of_order_is_decided_in_this_method": true, "net_moment_μB_per_formula_unit": 2.0, "formation_energy_with_spin_orbit_eV_per_atom": -3.048, "band_gap_with_spin_orbit_eV": 0.54, "dimensions_of_bonding": 3, "is_polar": false, "nearest_neighbours_Å": {"Cr–O": 1.92, "Ta–O": 1.98, "Y–O": 2.29}, "neighbours": {"Y": "6 O at 2.29 Å [YO₆ octahedron]", "Cr": "6 O at 1.92 Å [CrO₆ octahedron, angles 84 to 92°]", "Ta": "6 O at 1.98 Å [TaO₆ octahedron, angles 80 to 94°]", "O": "1 Cr at 1.92 Å, 1 Ta at 1.98 Å (Cr–O–Ta 98°) and 1 Y at 2.29 Å"}, "shortest_distances_of_other_pairs_Å": {"Cr–Ta": 2.94, "Y–Cr": 3.82, "Y–Ta": 3.82}, "lowest_mixture_of_other_formulas": [{"formula": "YTaO4", "space_group": "P2/c", "share_of_atoms": 0.667, "formation_energy_eV_per_atom": -3.662, "structure_is_from": "the Materials Project"}, {"formula": "CrO2", "space_group": "P4_2/mnm", "share_of_atoms": 0.333, "formation_energy_eV_per_atom": -2.077, "structure_is_from": "the Materials Project"}], "energy_above_that_mixture_meV_per_atom": 84}, "notes_on_the_results": {"notes": ["Through its 6 O, Y shares corners with 6 Cr and 6 Ta. Through its 6 O, Cr shares edges with 3 Ta, and corners with 6 Y. Through its 6 O, Ta shares edges with 3 Cr, and corners with 6 Y.", "The formation energy is relative to hcp Y (ferromagnetic in r²SCAN, unlike the real metal; the moments lower that metal by about 40 meV per Y atom), Cr's fitted energy, bcc Ta and O₂'s fitted energy.", "Occupations of the d shells' natural orbitals, out of 1 for each spin, with U = 1 eV on Cr: Cr, majority 0.98 × 2, 0.40 × 2, 0.32 and minority 0.33 × 2, 0.18, 0.14 × 2.", "The electrons with a U may settle in several states, and this is the lowest that a search found in this cell.", "The band gap is indirect, from a point near k = (0.29, 0.29, 0.44) to Γ. Both edges of the gap belong to the majority spin. The least direct gap within one spin lies at Γ. Here k is in the reciprocal axes of the conventional cell.", "In our tests on oxides of tetravalent or pentavalent Cr, so narrow a gap in r²SCAN with a U was typically a quarter of HSE06's. So it may be several times too narrow, though the only one that we could set against measurement was too wide."]}, "run_times": {"relaxation_and_ground_state": ["The learned potential PET-OMat, first guess at the structure, which DFT may not use (18 atoms): 12 s on 4 vCPUs (AMD EPYC).", "r²SCAN+U single point, 8 runs (18 atoms): from 11 s (32 k-points, spin-polarised, light settings) to 32 s (108 k-points, spin-polarised, light settings) on 4 vCPUs (AMD EPYC), summing to 2.5 min.", "r²SCAN+U single point, 6 runs (spin-polarised): from 15 s (18 atoms, 256 k-points) to 30 s (36 atoms, 128 k-points) on 16 vCPUs (AMD EPYC), summing to 2.2 min.", "r²SCAN+U search for the lowest filling of the orbitals, 2 runs (18 atoms, 12 k-points, spin-polarised, light settings): 8 to 61 s each on 4 vCPUs (AMD EPYC).", "r²SCAN+U relaxation (18 atoms, 108 k-points, spin-polarised, 5 steps): 14 s on 16 vCPUs (AMD EPYC).", "r²SCAN+U single point with band energies, 2 runs (18 atoms, 256 k-points, spin-polarised): 19 s (bands at 15 k-points) and 22 s (bands at 74 k-points) on 16 vCPUs (AMD EPYC).", "r²SCAN+U single point with band energies (18 atoms, 75 k-points, bands at 14 k-points, spin-polarised): 22 s on 4 vCPUs (AMD EPYC).", "r²SCAN+U+SOC single point with band energies (18 atoms, 75 k-points, bands at 14 k-points): 59 s on 16 vCPUs (AMD EPYC).", "Together these used 82 vCPU-minutes."]}}